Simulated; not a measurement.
{"material": "InP/Zn₀.₂₅Mg₀.₇₅Se on InP(110)", "family": "junctions between semiconductors of different families", "design": {"substrate": "InP", "face": "110", "first": "InP", "second": "Zn0.25Mg0.75Se"}, "junction": "InP/Zn₀.₂₅Mg₀.₇₅Se on InP(110)", "substrate": "InP", "face": "110", "method": "VASP. Each layer is strained to the substrate's lattice and relaxed in r²SCAN+rVV10. Its band edges are HSE06's, plus the shift that spin–orbit coupling gives the valence edge in r²SCAN. A superlattice of the two, relaxed in r²SCAN, lines them up. An alloy's conduction edge is the centre of its lowest unfolded valley. Its valence edge comes from the centre of its cell's three top levels, split again by the standard three-band formula, with its parents' calculated splitting under this strain and the cell's own strength of spin–orbit coupling.", "check_against_measurements": {"summary": "Against 14 measured junctions between families, the barrier for holes missed by 0.38 eV on average and by up to 0.75. Ten have germanium or its tin alloy as one side, six of them from one laboratory, and all ten steps came out too large in size. Only two join a III–V to a II–VI, and both came out about 0.2 eV too small. The other two, with silicon and copper chloride, came out 0.6 eV too small, and silicon-rich layers were left out of these rules after that was seen. Ten were measured on (001), where the offset depends on the interface's make-up, and all were calculated on (110). Barriers for electrons missed by 0.34 on average, their changes were no better than predicting none, and the gaps weren't scored.", "properties": {"barrier for holes": {"bar": "missed, with values 0.38 eV off on average against a bar of 0.34, though its error in a change is 0.17 where predicting no change has 0.49", "least_change_taken_as_resolved": "0.65 eV"}}, "failed": {"barrier for electrons": "an error in a change of 0.34 eV, against a bar of 0.17 and 0.33 for predicting no change"}}, "limits": "The atoms are at rest and the interfaces abrupt. Each layer is taken as coherent and uniform, whether or not it could be grown so. This method's gaps are mostly too small, by up to about 0.3 eV in cubic III–V compounds, 0.5 in cubic II–VI ones and 0.9 in ZnO, so it can close a narrow gap that is really open. Real interfaces between families mix and dope each other, which is left out. Against the centre of the top levels in cells of 256 atoms, in r²SCAN without spin–orbit coupling, an alloy's valence edge was mostly within 0.04 eV, but up to 0.12 too low in alloys of very unlike anions, whose highest, partly localised level lay up to 0.18 above it. The small cell also mixes the valleys, so the conduction edge can lie 0.3 eV above the cell's lowest level, and is then uncertain by about 0.1.", "definition": "A barrier is the step in energy that a carrier meets in passing from the first layer into the second, as the mean of the superlattice's two interfaces. For electrons it is the second layer's conduction edge less the first's, and for holes the first layer's valence edge less the second's.", "barriers_eV": {"HSE06": {"electrons": 0.553, "holes": 1.237}, "HSE06 with spin–orbit coupling": {"electrons": 0.553, "holes": 1.156}}, "alignment_as_calculated": "of type I, with both carriers in the first layer, though its smaller barrier is near enough to zero for the method's error to change the type", "first_layer": {"material": "InP", "cell": "four atoms", "unstrained_a_by_Vegards_law_A": 5.885, "mean_strain_in_plane_percent": 0.0, "strain_along_growth_axis_percent": -0.0, "mean_tensile_stress_in_plane_GPa": -0.0, "mean_bond_lengths_A": {"In–P": 2.548}, "band_gap_eV": {"HSE06": 1.411, "HSE06 with spin–orbit coupling": 1.384}, "HSE06_valleys_above_conduction_edge_eV": {"Γ": [0.0], "L": [0.81, 0.81, 0.81, 0.81], "X": [0.97, 0.97, 0.97], "Δ": [1.04, 1.04, 1.04]}, "r2SCAN_splitting_of_top_two_valence_bands_eV": 0.0, "structure_before_relaxing": {"cell_A": [[4.161, 0.0, 0.0], [0.0, 5.885, 0.0], [0.0, 0.0, 4.161]], "symbols": ["In", "P", "In", "P"], "positions_A": [[0.0, 0.0, 1.04], [0.0, 1.471, 3.121], [2.081, 2.942, 3.121], [2.081, 4.414, 1.04]]}, "structure_after_relaxing": {"cell_A": [[4.161, 0.0, 0.0], [0.0, 5.885, 0.0], [0.0, 0.0, 4.161]], "symbols": ["In", "P", "In", "P"], "positions_A": [[0.0, 0.0, 1.04], [0.0, 1.471, 3.121], [2.081, 2.942, 3.121], [2.081, 4.414, 1.04]]}}, "second_layer": {"material": "Zn0.25Mg0.75Se", "cell": "one special quasirandom structure of 32 atoms", "unstrained_a_by_Vegards_law_A": 5.862, "mean_strain_in_plane_percent": 0.39, "strain_along_growth_axis_percent": -0.33, "mean_tensile_stress_in_plane_GPa": 0.4, "mean_bond_lengths_A": {"Mg–Se": 2.565, "Zn–Se": 2.476}, "band_gap_eV": {"HSE06": 3.202, "HSE06 with spin–orbit coupling": 3.093}, "HSE06_valleys_above_conduction_edge_eV": {"Γ": [0.0], "X": [0.93, 0.93, 0.92], "Δ": [1.1, 1.11, 1.09], "L": [1.53, 1.5, 1.57, 1.56]}, "splitting_of_top_two_valence_bands_from_its_parents_under_this_strain_eV": 0.028, "small_cells_own_highest_level_above_the_valence_edge_eV": -0.001, "structure_before_relaxing": {"cell_A": [[8.323, 0.0, 0.0], [0.0, 11.77, 0.0], [0.0, 0.0, 8.271]], "symbols": ["Zn", "Se", "Zn", "Se", "Mg", "Se", "Mg", "Se", "Mg", "Se", "Zn", "Se", "Mg", "Se", "Mg", "Se", "Mg", "Se", "Zn", "Se", "Mg", "Se", "Mg", "Se", "Mg", "Se", "Mg", "Se", "Mg", "Se", "Mg", "Se"], "positions_A": [[0.0, 0.0, 1.034], [0.0, 1.471, 3.102], [2.081, 2.942, 3.102], [2.081, 4.414, 1.034], [0.0, 0.0, 5.169], [0.0, 1.471, 7.237], [2.081, 2.942, 7.237], [2.081, 4.414, 5.169], [0.0, 5.885, 1.034], [0.0, 7.356, 3.102], [2.081, 8.828, 3.102], [2.081, 10.299, 1.034], [0.0, 5.885, 5.169], [0.0, 7.356, 7.237], [2.081, 8.828, 7.237], [2.081, 10.299, 5.169], [4.161, 0.0, 1.034], [4.161, 1.471, 3.102], [6.242, 2.942, 3.102], [6.242, 4.414, 1.034], [4.161, 0.0, 5.169], [4.161, 1.471, 7.237], [6.242, 2.942, 7.237], [6.242, 4.414, 5.169], [4.161, 5.885, 1.034], [4.161, 7.356, 3.102], [6.242, 8.828, 3.102], [6.242, 10.299, 1.034], [4.161, 5.885, 5.169], [4.161, 7.356, 7.237], [6.242, 8.828, 7.237], [6.242, 10.299, 5.169]]}, "structure_after_relaxing": {"cell_A": [[8.323, 0.0, 0.0], [0.0, 11.77, 0.0], [0.0, 0.0, 8.263]], "symbols": ["Zn", "Se", "Zn", "Se", "Mg", "Se", "Mg", "Se", "Mg", "Se", "Zn", "Se", "Mg", "Se", "Mg", "Se", "Mg", "Se", "Zn", "Se", "Mg", "Se", "Mg", "Se", "Mg", "Se", "Mg", "Se", "Mg", "Se", "Mg", "Se"], "positions_A": [[0.021, 0.01, 1.061], [0.002, 1.53, 3.027], [2.062, 2.933, 3.079], [2.08, 4.364, 1.081], [0.005, 0.014, 5.113], [0.009, 1.396, 7.28], [2.074, 2.898, 7.237], [2.071, 4.343, 5.107], [0.007, 5.86, 1.083], [0.054, 7.418, 3.109], [2.056, 8.862, 3.084], [2.029, 10.325, 1.092], [0.005, 5.862, 5.141], [-0.003, 7.326, 7.243], [2.076, 8.828, 7.233], [2.082, 10.278, 5.101], [4.159, 0.026, 1.09], [4.161, 1.595, 3.108], [6.261, 2.927, 3.077], [6.242, 4.376, 1.088], [4.157, 0.026, 5.134], [4.157, 1.449, 7.241], [6.251, 2.898, 7.239], [6.252, 4.352, 5.1], [4.154, 5.867, 1.071], [4.092, 7.441, 3.086], [6.246, 8.847, 3.094], [6.304, 10.378, 1.049], [4.156, 5.857, 5.11], [4.165, 7.332, 7.227], [6.247, 8.838, 7.251], [6.238, 10.322, 5.166]]}}, "superlattice_before_relaxing": {"cell_A": [[8.323, 0.0, 0.0], [0.0, 11.77, 0.0], [0.0, 0.0, 33.17]], "symbols": ["In", "P", "In", "P", "In", "P", "In", "P", "In", "P", "In", "P", "In", "P", "In", "P", "In", "P", "In", "P", "In", "P", "In", "P", "In", "P", "In", "P", "In", "P", "In", "P", "In", "P", "In", "P", "In", "P", "In", "P", "In", "P", "In", "P", "In", "P", "In", "P", "In", "P", "In", "P", "In", "P", "In", "P", "In", "P", "In", "P", "In", "P", "In", "P", "Zn", "Se", "Zn", "Se", "Mg", "Se", "Mg", "Se", "Mg", "Se", "Zn", "Se", "Mg", "Se", "Mg", "Se", "Mg", "Se", "Zn", "Se", "Mg", "Se", "Mg", "Se", "Mg", "Se", "Mg", "Se", "Mg", "Se", "Mg", "Se", "Zn", "Se", "Zn", "Se", "Mg", "Se", "Mg", "Se", "Mg", "Se", "Zn", "Se", "Mg", "Se", "Mg", "Se", "Mg", "Se", "Zn", "Se", "Mg", "Se", "Mg", "Se", "Mg", "Se", "Mg", "Se", "Mg", "Se", "Mg", "Se"], "positions_A": [[0.0, 0.0, 1.04], [0.0, 1.471, 3.121], [2.081, 2.942, 3.121], [2.081, 4.414, 1.04], [0.0, 0.0, 5.202], [0.0, 1.471, 7.282], [2.081, 2.942, 7.282], [2.081, 4.414, 5.202], [0.0, 0.0, 9.363], [0.0, 1.471, 11.444], [2.081, 2.942, 11.444], [2.081, 4.414, 9.363], [0.0, 0.0, 13.524], [0.0, 1.471, 15.605], [2.081, 2.942, 15.605], [2.081, 4.414, 13.524], [0.0, 5.885, 1.04], [0.0, 7.356, 3.121], [2.081, 8.828, 3.121], [2.081, 10.299, 1.04], [0.0, 5.885, 5.202], [0.0, 7.356, 7.282], [2.081, 8.828, 7.282], [2.081, 10.299, 5.202], [0.0, 5.885, 9.363], [0.0, 7.356, 11.444], [2.081, 8.828, 11.444], [2.081, 10.299, 9.363], [0.0, 5.885, 13.524], [0.0, 7.356, 15.605], [2.081, 8.828, 15.605], [2.081, 10.299, 13.524], [4.161, 0.0, 1.04], [4.161, 1.471, 3.121], [6.242, 2.942, 3.121], [6.242, 4.414, 1.04], [4.161, 0.0, 5.202], [4.161, 1.471, 7.282], [6.242, 2.942, 7.282], [6.242, 4.414, 5.202], [4.161, 0.0, 9.363], [4.161, 1.471, 11.444], [6.242, 2.942, 11.444], [6.242, 4.414, 9.363], [4.161, 0.0, 13.524], [4.161, 1.471, 15.605], [6.242, 2.942, 15.605], [6.242, 4.414, 13.524], [4.161, 5.885, 1.04], [4.161, 7.356, 3.121], [6.242, 8.828, 3.121], [6.242, 10.299, 1.04], [4.161, 5.885, 5.202], [4.161, 7.356, 7.282], [6.242, 8.828, 7.282], [6.242, 10.299, 5.202], [4.161, 5.885, 9.363], [4.161, 7.356, 11.444], [6.242, 8.828, 11.444], [6.242, 10.299, 9.363], [4.161, 5.885, 13.524], [4.161, 7.356, 15.605], [6.242, 8.828, 15.605], [6.242, 10.299, 13.524], [0.021, 0.01, 17.707], [0.002, 1.53, 19.673], [2.062, 2.933, 19.724], [2.08, 4.364, 17.726], [0.005, 0.014, 21.758], [0.009, 1.396, 23.925], [2.074, 2.898, 23.882], [2.071, 4.343, 21.752], [0.007, 5.86, 17.728], [0.054, 7.418, 19.754], [2.056, 8.862, 19.729], [2.029, 10.325, 17.737], [0.005, 5.862, 21.786], [8.32, 7.326, 23.888], [2.076, 8.828, 23.878], [2.082, 10.278, 21.746], [4.159, 0.026, 17.735], [4.161, 1.595, 19.753], [6.261, 2.927, 19.722], [6.242, 4.376, 17.733], [4.157, 0.026, 21.78], [4.157, 1.449, 23.886], [6.251, 2.898, 23.884], [6.252, 4.352, 21.746], [4.154, 5.867, 17.716], [4.092, 7.441, 19.732], [6.246, 8.847, 19.74], [6.304, 10.378, 17.694], [4.156, 5.857, 21.755], [4.165, 7.332, 23.872], [6.247, 8.838, 23.896], [6.238, 10.322, 21.812], [0.021, 0.01, 25.969], [0.002, 1.53, 27.935], [2.062, 2.933, 27.987], [2.08, 4.364, 25.988], [0.005, 0.014, 30.021], [0.009, 1.396, 32.188], [2.074, 2.898, 32.145], [2.071, 4.343, 30.015], [0.007, 5.86, 25.99], [0.054, 7.418, 28.016], [2.056, 8.862, 27.991], [2.029, 10.325, 26.0], [0.005, 5.862, 30.049], [8.32, 7.326, 32.151], [2.076, 8.828, 32.141], [2.082, 10.278, 30.008], [4.159, 0.026, 25.997], [4.161, 1.595, 28.016], [6.261, 2.927, 27.985], [6.242, 4.376, 25.996], [4.157, 0.026, 30.042], [4.157, 1.449, 32.149], [6.251, 2.898, 32.147], [6.252, 4.352, 30.008], [4.154, 5.867, 25.978], [4.092, 7.441, 27.994], [6.246, 8.847, 28.002], [6.304, 10.378, 25.957], [4.156, 5.857, 30.018], [4.165, 7.332, 32.134], [6.247, 8.838, 32.159], [6.238, 10.322, 30.074]]}, "superlattice_after_relaxing": {"cell_A": [[8.323, 0.0, 0.0], [0.0, 11.77, 0.0], [0.0, 0.0, 33.17]], "symbols": ["In", "P", "In", "P", "In", "P", "In", "P", "In", "P", "In", "P", "In", "P", "In", "P", "In", "P", "In", "P", "In", "P", "In", "P", "In", "P", "In", "P", "In", "P", "In", "P", "In", "P", "In", "P", "In", "P", "In", "P", "In", "P", "In", "P", "In", "P", "In", "P", "In", "P", "In", "P", "In", "P", "In", "P", "In", "P", "In", "P", "In", "P", "In", "P", "Zn", "Se", "Zn", "Se", "Mg", "Se", "Mg", "Se", "Mg", "Se", "Zn", "Se", "Mg", "Se", "Mg", "Se", "Mg", "Se", "Zn", "Se", "Mg", "Se", "Mg", "Se", "Mg", "Se", "Mg", "Se", "Mg", "Se", "Mg", "Se", "Zn", "Se", "Zn", "Se", "Mg", "Se", "Mg", "Se", "Mg", "Se", "Zn", "Se", "Mg", "Se", "Mg", "Se", "Mg", "Se", "Zn", "Se", "Mg", "Se", "Mg", "Se", "Mg", "Se", "Mg", "Se", "Mg", "Se", "Mg", "Se"], "positions_A": [[0.0, -0.069, 1.159], [-0.0, 1.513, 3.142], [2.079, 2.99, 3.116], [2.079, 4.402, 1.005], [-0.0, 0.034, 5.223], [-0.0, 1.501, 7.307], [2.08, 2.974, 7.297], [2.08, 4.443, 5.215], [0.001, 0.032, 9.392], [0.001, 1.503, 11.479], [2.081, 2.979, 11.463], [2.08, 4.444, 9.379], [0.002, 0.033, 13.567], [0.008, 1.419, 15.705], [2.08, 2.864, 15.524], [2.078, 4.455, 13.548], [-0.002, 5.823, 1.165], [-0.001, 7.4, 3.147], [2.08, 8.873, 3.115], [2.081, 10.275, 0.994], [-0.001, 5.917, 5.222], [-0.001, 7.389, 7.3], [2.08, 8.86, 7.297], [2.08, 10.329, 5.212], [0.0, 5.915, 9.378], [0.0, 7.382, 11.46], [2.082, 8.852, 11.462], [2.081, 10.328, 9.383], [-0.0, 5.933, 13.558], [-0.001, 7.344, 15.666], [2.072, 8.782, 15.544], [2.084, 10.337, 13.538], [4.159, -0.069, 1.17], [4.16, 1.516, 3.146], [6.242, 2.988, 3.112], [6.242, 4.398, 0.997], [4.16, 0.034, 5.222], [4.161, 1.504, 7.3], [6.242, 2.974, 7.297], [6.242, 4.442, 5.213], [4.161, 0.032, 9.379], [4.161, 1.505, 11.456], [6.242, 2.978, 11.467], [6.243, 4.443, 9.382], [4.162, 0.042, 13.542], [4.16, 1.451, 15.647], [6.248, 2.861, 15.543], [6.248, 4.448, 13.558], [4.162, 5.822, 1.158], [4.161, 7.399, 3.144], [6.241, 8.873, 3.128], [6.24, 10.279, 1.015], [4.161, 5.916, 5.221], [4.161, 7.388, 7.302], [6.242, 8.86, 7.297], [6.241, 10.332, 5.219], [4.161, 5.914, 9.382], [4.162, 7.376, 11.47], [6.241, 8.852, 11.45], [6.242, 10.331, 9.377], [4.165, 5.932, 13.577], [4.165, 7.364, 15.68], [6.253, 8.788, 15.519], [6.242, 10.339, 13.519], [0.02, 0.075, 17.623], [0.0, 1.501, 19.68], [2.065, 2.892, 19.733], [2.082, 4.355, 17.75], [0.008, -0.017, 21.759], [0.008, 1.384, 23.906], [2.072, 2.882, 23.869], [2.075, 4.323, 21.745], [0.014, 5.878, 17.689], [0.055, 7.391, 19.75], [2.057, 8.831, 19.731], [2.016, 10.328, 17.758], [0.013, 5.835, 21.773], [8.32, 7.302, 23.868], [2.068, 8.805, 23.866], [2.081, 10.253, 21.742], [4.156, 0.027, 17.688], [4.163, 1.555, 19.746], [6.259, 2.898, 19.735], [6.242, 4.378, 17.763], [4.153, -0.009, 21.769], [4.159, 1.432, 23.866], [6.254, 2.886, 23.869], [6.248, 4.344, 21.741], [4.149, 5.886, 17.696], [4.099, 7.42, 19.743], [6.255, 8.824, 19.723], [6.314, 10.379, 17.686], [4.148, 5.84, 21.763], [4.164, 7.322, 23.865], [6.255, 8.817, 23.873], [6.24, 10.298, 21.791], [0.016, -0.006, 25.945], [-0.0, 1.504, 27.915], [2.066, 2.901, 27.958], [2.081, 4.344, 25.966], [0.007, -0.022, 29.99], [0.001, 1.438, 32.104], [2.077, 2.942, 32.145], [2.075, 4.313, 29.974], [0.013, 5.842, 25.966], [0.054, 7.394, 27.995], [2.059, 8.84, 27.961], [2.026, 10.305, 25.972], [0.014, 5.82, 30.01], [8.321, 7.312, 32.102], [2.082, 8.823, 32.121], [2.08, 10.249, 29.976], [4.157, -0.002, 25.966], [4.163, 1.555, 27.996], [6.257, 2.907, 27.955], [6.241, 4.365, 25.97], [4.15, -0.016, 30.024], [4.158, 1.445, 32.128], [6.243, 2.946, 32.126], [6.246, 4.342, 29.96], [4.148, 5.849, 25.957], [4.099, 7.421, 27.974], [6.252, 8.83, 27.978], [6.302, 10.353, 25.931], [4.145, 5.82, 29.982], [4.161, 7.303, 32.088], [6.238, 8.825, 32.153], [6.238, 10.294, 30.054]]}, "run_times": ["r²SCAN+rVV10 relaxation of a strained layer in VASP, 2 runs (4 to 32 atoms): 53 to 2,782 s each on 16 vCPUs (AMD EPYC, Intel Xeon).", "r²SCAN and HSE06 levels of a strained layer in VASP, 2 runs (4 to 32 atoms): 90 to 1,320 s each on 16 vCPUs (AMD EPYC, Intel Xeon).", "r²SCAN levels of a strained layer, without and with spin–orbit coupling, in VASP, 2 runs (4 to 32 atoms): 52 to 491 s each on 16 vCPUs (AMD EPYC, Intel Xeon).", "r²SCAN relaxation of the superlattice in VASP (128 atoms): 6,585 s on 60 vCPUs (Intel Xeon)."]}